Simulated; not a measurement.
{"fragment": "SiH2OC(CH3)(CHC(CH3)(O))", "formula": "SiC5H9O2", "face": "CsCl-type RuSi(110)", "about": "Part of a network of reactions for the thermal atomic layer deposition of RuSi on itself. The slab was cut from the crystal at rev-vdW-DF2's lattice (a = 2.931 Å), and is 6.3 Å thick, with its lowest 50% of atoms held and Ru and Si outermost. In rev-vdW-DF2 it had the lowest surface energy of 8 endings of 5 low-index faces that aren't polar, each in its smallest cell, at chemical potentials midway between those of the film's equilibria with its two neighbouring solids. In rev-vdW-DF2's tests of this slab with Cl, CO and an adatom, a finer k-mesh than the energies' moved an energy of adsorption by up to 0.03 eV (1.5%), a wider cell (where the site was the same) by 0.02 eV (1.1%), and more held layers by 0.04 eV (2.2%), where the percentages are of those energies' mean size. The film is taken to be this form of the crystal, though it may grow in another, or be amorphous.", "method": "Plane-wave PAW DFT. rev-vdW-DF2 made the structures and vibrations, from starts that learned potentials proposed, and r²SCAN+rVV10, optB88-vdW and RPBE are single points on those structures. optB88-vdW is close kin to rev-vdW-DF2, so their agreement shows little, and RPBE has no dispersion, so it binds large fragments too weakly. A star marks what is adsorbed. Each fragment is alone in its cell on a clean face, where a film that grows is crowded and rough. Energies are electronic, with no zero-point energy unless they say so. The slab is Ru32Si32, with its lowest 32 atoms held, in a cell of 0.97 nm² by 25 Å, with a dipole correction. Its k-mesh is 2×2 shifted for structures and 3×3 for energies, which are extrapolated from a Gaussian smearing of 0.2 eV. Each energy had a search for lower electronic states. rev-vdW-DF2's also tested for a magnet, and the other methods have spin only where it found one. Free molecules and solids were relaxed in rev-vdW-DF2 too, in cells and meshes of their own, and each method has one cutoff for them and the slab. Atoms count as bonded within 1.22 times the sum of their covalent radii plus 0.1 Å, and hollows of different stacking aren't told apart. Wavenumbers are with the slab held still, so by the reduced mass the stretch of a bond to one of its atoms is too low, by up to about half where that atom is much the lighter.", "search": "The learned potential PET-MAD relaxed 112 starts, which were made by docking it at random sites. It then tried 96 changes to the lowest. Another learned potential relaxed 144 more starts. DFT relaxed 5 of the proposed structures.", "known_errors": ["Against 9 binding energies of H, O and small molecules on Ru, Rh and Ir, derived from measurements, the mean absolute error was 0.33 eV (29% of the mean size) in rev-vdW-DF2, 0.49 (43%) in r²SCAN+rVV10, 0.33 (29%) in optB88-vdW and 0.29 (25%) in RPBE. In rev-vdW-DF2, all of them were too strong. RPBE's error is mostly that of NH₃ and two alkanes, which it binds too weakly or not at all. In rev-vdW-DF2, 7 differences between them of over 0.2 eV (0.61 on average) were 25% off, and 100% had the right sign. So rev-vdW-DF2 missed our pass mark (0.2 eV and 25%, with differences under 50% off and 85% right in sign). Trends between faces are barely tested. No measured case had a halogen, a precursor or a large ligand, or was on Mo or a compound.", "A random 75 early fragments were searched again, about three times as hard and from another seed. In rev-vdW-DF2 that found a state over 0.1 eV lower (3% of a mean formation energy) in 6 of them, by at most 0.8 eV. The larger ones among them had had about 50 to 65 starts on PET-MAD, where later ones have 112."], "first_starts_that_became_something_else_on_PET-MAD": {"SiHOC(CH3)(CHC(CH3)(O))* + H*": 10, "cyclo[C(CH3)(CHC(CH3)(O))OSiH2]*": 8, "cyclo[C(CH3)CHC(CH3)OSiHO]* + H*": 4, "SiH2(C(CH3)(CHC(CH3)(O)))(O)*": 1, "others": 3}, "formation_energy_eV": {"reaction": "5 CH4(g) + 2 H2O(g) + SiH4(g) → SiH2OC(CH3)(CHC(CH3)(O))* + 9.5 H2(g)", "rev-vdW-DF2": 3.04, "r²SCAN+rVV10": 3.61, "optB88-vdW": 2.99, "RPBE": 5.95, "range": "2.96 eV, 76% of their mean size (0.62 eV without RPBE)", "signs": "agree"}, "in_rev-vdW-DF2": {"bonded": "C to 1 Ru and 1 Si; O to 1 Si; C to 1 Ru; Si to 2 Ru and 1 Si; H to 1 Ru", "bonds_to_the_slab_Å": {"C5–Ru(s)": [2.26], "C5–Si(s)": [2.42], "O6–Si(s)": [1.7], "C7–Ru(s)": [2.34], "Si15–Ru(s)": [2.35, 2.52], "Si15–Si(s)": [2.81], "H16–Ru(s)": [1.72]}, "own_bonds_Å": {"C1–C5": 1.52, "C5–O6": 1.44, "C5–C7": 1.51, "C7–C9": 1.4, "C9–C10": 1.5, "C9–O14": 1.33, "O14–Si15": 1.74, "Si15–H16": 1.75, "Si15–H17": 1.5}, "bader_charge_e": -0.75, "bader_charges_e": {"C1": 0.04, "C5": 0.32, "O6": -1.28, "C7": -0.1, "C9": 0.59, "C10": 0.01, "O14": -1.36, "Si15": 1.91}, "work_function_eV": {"clean": 5.14, "with_it": 4.4}, "d_band_centre_of_the_bonded_atoms_when_clean_eV": -1.33, "largest_move_of_a_slab_atom_Å": 0.45, "poses_and_their_eV_above_it_on_the_structures_mesh": [["C to 1 Ru and 1 Si; O to 1 Si; C to 1 Ru; Si to 2 Ru and 1 Si; H to 1 Ru", 0.0], ["C to 1 Ru (×2); O to 1 Si; C to 1 Si; Si to 2 Ru and 1 Si; H to 1 Ru", 0.12], ["O to 1 Si; C to 1 Ru; C to 1 Si; Si to 2 Ru and 1 Si; H to 1 Ru", 0.16], ["O to 1 Si; C to 1 Ru (×2); Si to 2 Ru and 1 Si; H to 1 Ru", 0.19], ["O to 1 Ru; C to 1 Ru; Si to 2 Ru and 1 Si; H to 1 Ru", 0.22]], "structure_Å": "C1 0.00 0.00 3.12; H2 0.12 1.08 2.94; H3 -0.47 -0.15 4.11; H4 0.99 -0.47 3.12; C5 -0.90 -0.61 2.05; O6 -2.17 0.07 2.05; C7 -1.25 -2.06 2.22; H8 -2.27 -2.21 2.58; C9 -0.38 -3.09 2.60; C10 -0.84 -4.35 3.25; H11 -0.59 -4.30 4.32; H12 -1.93 -4.50 3.14; H13 -0.32 -5.23 2.83; O14 0.94 -2.90 2.58; Si15 2.24 -3.84 1.89; H16 3.33 -2.48 1.74; H17 2.93 -4.35 3.11; Si(s) -2.60 -0.05 0.41; Ru(s) -0.08 -0.26 -0.03; Ru(s) -1.66 -2.65 -0.01; Si(s) 0.83 -2.57 -0.19; Ru(s) 3.37 -2.60 0.02; Ru(s) 1.71 -4.98 -0.09"}, "run_times": ["a search for a fragment's poses with the learned potential PET-MAD (81 atoms): 585 s on 16 vCPUs (AMD EPYC).", "relaxations with a learned potential, and not DFT (81 atoms): 23 s on one shared H100.", "rev-vdW-DF2 relaxation of a slab, 6 runs (64 to 81 atoms): 22 to 894 s each on 16 vCPUs (AMD EPYC, Intel Xeon).", "rev-vdW-DF2 single point on a slab, with a search for lower electronic states, 3 runs (64 to 81 atoms): 13 to 754 s each on 16 vCPUs (AMD EPYC, Intel Xeon).", "r²SCAN+rVV10 single point on a slab, with a search for lower electronic states, 2 runs (64 to 81 atoms): 79 to 96 s each on 16 vCPUs (AMD EPYC).", "optB88-vdW single point on a slab, with a search for lower electronic states, 2 runs (64 to 81 atoms): 22 to 109 s each on 16 vCPUs (AMD EPYC, Intel Xeon).", "RPBE single point on a slab, with a search for lower electronic states, 2 runs (64 to 81 atoms): 19 to 24 s each on 16 vCPUs (AMD EPYC).", "rev-vdW-DF2 force constants of an adsorbate by finite differences in the DFT code, 3 runs (81 atoms): 290 to 1,220 s each on 16 vCPUs (AMD EPYC, Intel Xeon)."]}